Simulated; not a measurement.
{"formula": "C15H9I2N", "space_group": "P-1", "property": "band gap", "method": {"name": "HSE06, without phonons or spin–orbit coupling, but for the values that name the coupling", "program": "dft", "known_error": ""}, "notes": ["The change that spin–orbit coupling makes to the gap is from HSE06 made self-consistent with it.", "Coordinates of k are in the reciprocal axes of the conventional cell."], "values": {"band_gap_eV": 3.54, "gap_type": "indirect, but nearly direct", "valence_top_at": "zone-boundary point k = (0.5, 0, 0)", "conduction_bottom_at": "zone-boundary point k = (0.5, 0, −0.5)", "least_direct_gap_eV": 3.55, "least_direct_gap_at": "zone-boundary point k = (0.5, 0, 0)", "band_gap_with_spin_orbit_eV": 3.44, "gap_type_with_spin_orbit": "direct, or nearly so", "least_direct_gap_with_spin_orbit_eV": 3.44}, "structure": {"cell": {"a": 7.977, "b": 9.525, "c": 10.103, "alpha": 105.12, "beta": 97.01, "gamma": 113.4}, "sites": [["C", "2i", 0.0234, 0.2637, 0.3124], ["C", "2i", 0.0392, 0.2107, 0.5364], ["C", "2i", 0.036, 0.8286, 0.3513], ["C", "2i", 0.0663, 0.1483, 0.7534], ["C", "2i", 0.0556, 0.7639, 0.5767], ["C", "2i", 0.0784, 0.5763, 0.8108], ["C", "2i", 0.0785, 0.7233, 0.8132], ["C", "2i", 0.1752, 0.5661, 0.9289], ["C", "2i", 0.1784, 0.8603, 0.9349], ["C", "2i", 0.2086, 0.2755, 0.3254], ["C", "2i", 0.223, 0.2232, 0.5333], ["C", "2i", 0.2482, 0.1632, 0.7505], ["C", "2i", 0.2742, 0.7027, 0.0501], ["C", "2i", 0.2772, 0.8504, 0.0527], ["C", "2i", 0.3249, 0.1995, 0.6425], ["H", "2i", 0.0064, 0.1194, 0.8391], ["H", "2i", 0.0007, 0.47, 0.7164], ["H", "2i", 0.1767, 0.8412, 0.349], ["H", "2i", 0.1709, 0.4505, 0.9272], ["H", "2i", 0.178, 0.9748, 0.9383], ["H", "2i", 0.3281, 0.1448, 0.8336], ["H", "2i", 0.3463, 0.692, 0.1423], ["H", "2i", 0.3555, 0.9584, 0.1461], ["H", "2i", 0.4639, 0.2098, 0.6371], ["N", "2i", 0.3043, 0.2578, 0.4277], ["I", "2i", 0.319, 0.7621, 0.5755], ["I", "2i", 0.3521, 0.3351, 0.1686]], "relaxed_in": "r²SCAN+rVV10", "starting_structure": "a measured one from the Crystallography Open Database"}, "ground_state": {"method": "r²SCAN+rVV10", "program": "dft", "energy_above_hull_meV_per_atom": 260, "band_gap_eV": 2.83, "band_gap_with_spin_orbit_eV": 2.73, "magnetic_order": "none"}, "run_times": {"this_property": ["HSE06 single point with band energies, 2 runs (54 atoms): 28 s (8 k-points, bands at 1 k-point) and 56 s (18 k-points, bands at 6 k-points) on 32 vCPUs (Intel Xeon).", "HSE06+SOC single point with band energies (54 atoms, 8 k-points, bands at 1 k-point): 2.7 min on 32 vCPUs (Intel Xeon).", "Together these used 2.2 vCPU-hours."]}}